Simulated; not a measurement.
{"formula": "Ta2Co", "space_group": "I4/mcm", "property": "optical response and colour of a metal", "method": {"name": "r²SCAN", "program": "dft", "known_error": "In our tests on 21 metals, its reflectance near 633 nm missed the measured one by 4 percentage points in the median, but by 19 to 28 in copper, TiN and AuAl₂, and in an earlier test by 38 in VN."}, "notes": ["The spectrum is that of independent particles, without local fields or spin–orbit coupling. The free electrons' damping isn't calculated, but taken as 0.1 eV. The transitions between bands are smeared by 0.1 eV, and their lifetimes, which would smooth peaks and dips, are left out.", "A reflectance is a flat surface's at normal incidence, and the colour is that of its mirror reflection in daylight. They and ε are means over polarisations. The film is free-standing and has that mean ε, and the sunlight is AM1.5G. The sphere is far smaller than the wavelength, and a value for a range is a mean over photon energy.", "The lowest plasmon is taken as the first energy at which ε₁ rises through zero with an ε₂ under 2, or under 5 if that zero is sharp. The strongest peak of energy loss can lie far higher. Over 8 eV ε₁ often grazes zero, so the plasmon can be many eV wide, and another zero could have counted. Its energy hasn't been tested against measurement."], "values": {"unscreened_plasma_energy_of_free_electrons_eV": 3.63, "least_unscreened_plasma_energy_over_polarisations_eV": 3.52, "polarisation_of_plasmon_and_onset": "none, as they are those of the mean ε", "lowest_plasmon_eV": 20.73, "interband_onset_eV": null, "reflectance_percent": {"450 nm": 55, "550 nm": 57, "633 nm": 60, "650 nm": 60}, "permittivity_at_633_nm": {"ε1": -1.5, "ε2": 28}, "interband_ε2": {"0.5 eV": 89, "0.75 eV": 63, "1 eV": 45, "1.25 eV": 43, "1.5 eV": 41, "2 eV": 27, "3 eV": 20, "5 eV": 12}, "plasmonic_quality_−ε1/ε2_at_633_nm": 0.05, "colour_CIELAB": {"L*": 81, "a*": 1, "b*": 2, "C*": 2}, "sunlight_absorbed_by_an_opaque_piece_percent": 38, "daylight_through_a_10_nm_film_percent": 17, "width_of_hyperbolic_range_eV": 0.0, "absorption_of_a_small_sphere_in_water_um2_per_um3": {"400 to 700 nm": 11, "700 to 1350 nm": 3.6}, "mean_interband_ε2_from_800_to_2500_nm": 53}, "structure": {"cell": {"a": 6.079, "c": 4.965}, "sites": [["Ta", "8h", 0.1614, 0.6614, 0], ["Co", "4a", 0, 0, 0.25]], "relaxed_in": "r²SCAN", "starting_structure": "a measured one from the Crystallography Open Database"}, "ground_state": {"method": "r²SCAN", "program": "dft", "energy_above_hull_meV_per_atom": 0, "magnetic_order": "none"}, "notes_on_the_results": {"notes": ["The free electrons' plasma energy is 3.63 eV (3.7 across c and 3.5 along c). The mean ε₁ first rises through zero at 0.98 eV, but with an ε₂ of 47 that is too damped to count as a plasmon. The lowest zero that is sharp, or has little loss, is the plasmon at 20.73 eV.", "The mean ε₂ of the transitions between bands is already over 1 at 0.3 eV, the lowest energy that is looked at, so no onset is given. A clear window, in which it stays under 1 just above the plasmon, is looked for only where the plasmon lies under 5 eV.", "At 633 nm, by axis, ε is 0.12 + 30i across c and −4.7 + 23i along c.", "The absorption of a small sphere of it in water has no strong, clear peak between 0.5 and 5 eV, but rises to 45 μm² per μm³ by 5 eV. The sphere's plasmon needs ε₁ near −3.5 and a small ε₂.", "From 2.19 eV to 2.83 eV, ε₁ is negative for one polarisation and positive for another, and that is the widest of several such stretches. But to count as hyperbolic it has to be larger in size than ε₂ in both, and no such range is 0.05 eV wide. Within that stretch it comes nearest at 2.55 eV, where ε is −3.0 + 24i across c and 2.8 + 22i along c."]}, "run_times": {"this_property": ["r²SCAN single point with independent-particle optics (6 atoms, 9×9×9 k-mesh, 59 empty bands): 12 min on 4 vCPUs (Intel Xeon)."]}}